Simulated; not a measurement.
{"formula": "Ta3SIBr6", "space_group": "P3m1", "property": "band gap", "method": {"name": "HSE06, without phonons or spin–orbit coupling, but for the values that name the coupling", "program": "our DFT code", "known_error": "We have no test on such crystals, and in our tests on other compounds of early transition metals HSE06 was usually wider than the measured gap, mostly an edge of absorption, by 0.4 to 1.0 eV."}, "notes": ["The change that spin–orbit coupling makes to the gap is from HSE06 made self-consistent with it."], "structure": {"cell": {"a": 7.173, "c": 6.367}, "sites": [["Ta", "3d", 0.1323, 0.8677, 0], ["S", "1a", 0, 0, 0.2753], ["I", "1b", "1/3", "2/3", 0.7512], ["Br", "3d", 0.5016, 0.4984, 0.2201], ["Br", "3d", 0.8322, 0.1678, 0.7352]], "relaxed_in": "r²SCAN+rVV10", "starting_structure": "a calculated one, made by putting other elements into a structure from the Materials Project or the Crystallography Open Database and relaxing it with the learned potential PET-OMat"}, "values": {"band_gap_eV": 1.58, "gap_type": "direct", "valence_top_at": "M", "conduction_bottom_at": "M", "least_direct_gap_eV": 1.58, "band_gap_with_spin_orbit_eV": 1.59, "least_direct_gap_with_spin_orbit_eV": 1.59}, "ground_state": {"method": "r²SCAN+rVV10", "program": "our DFT code", "energy_above_hull_meV_per_atom": 3, "band_gap_eV": 1.0, "band_gap_with_spin_orbit_eV": 1.01, "magnetic_order": "none"}, "repeats": [{"of": "relaxation and ground state", "report": ["VASP relaxed Ta₃SIBr₆ again in r²SCAN+rVV10, from our DFT code's structure but with its own starting spins, with VASP's own PAW files and energies of the elements. Our DFT code's values are in brackets.", "It has space group P3m1, with a = 7.175 Å (7.173 Å), c = 6.377 Å (6.367 Å), and no atom shifted by more than 0.003 Å within the cell.", "Formation energy: −1.025 eV per atom (−1.029).", "Volume: 25.85 Å³ per atom (25.79).", "Gap in HSE06: 1.58 eV (1.58).", "Gap in r²SCAN+rVV10: 1.00 eV (1.00).", "For the gap, VASP ran HSE06 on a coarse k-mesh. Its gap is corrected by the change in our DFT code's from that mesh to the ground state's, which is under 0.01 eV."], "run_times": {"this_calculation": ["The learned potential PET-OMat, finite-difference Hessian to precondition DFT's relaxation, 2 runs (11 atoms): 7 to 9 s each on 4 vCPUs (AMD EPYC).", "Our DFT code, HSE06 single point with band energies (11 atoms, 12 k-points, bands at 1 k-point): 6 s on 16 vCPUs (AMD EPYC)."]}}], "run_times": {"this_property": ["Our DFT code, HSE06 single point with band energies, 2 runs (11 atoms): 19 s (18 k-points, bands at 1 k-point) and 96 s (80 k-points, bands at 4 k-points) on 16 vCPUs (Intel Xeon).", "Our DFT code, HSE06+SOC single point with band energies (11 atoms, 18 k-points, bands at 1 k-point): 2.1 min on 16 vCPUs (Intel Xeon).", "Together these used 65 vCPU-minutes."]}}